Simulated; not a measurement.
{"formula": "CuInTe2", "space_group": "I-42d", "property": "sound speeds, the Debye temperature, and rough estimates of the thermal conductivity", "method": {"name": "Christoffel's equation for sound, starting from the crystal as relaxed in revPBE", "program": "dft", "run_in": "revPBE", "by_quantity": ["Debye temperature, longitudinal speed of sound, transverse speed of sound: revPBE, from the elastic constants"], "in_general": "The elastic constants, from strained cells in the ground state's own method, give the speeds and the Debye temperature. Cahill's model gives the conductivity of a glass, and Slack's formula a rough one for the crystal, with no scattering calculated and the anharmonicity guessed from Poisson's ratio. In our test on 51 measured crystals, with r²SCAN's elastic constants, Slack's was typically off by a factor of 2.6, either way. The ground state's own program gives the stresses. Our own scripts fit the elastic constants to them, and apply the published formulas."}, "values": {"longitudinal_sound_speed_of_a_polycrystal_in_km/s": 3.37, "shear_sound_speed_of_a_polycrystal_in_km/s": 1.83, "Debye_mean_of_the_sound_speeds_in_km/s": 2.02, "highest_sound_speed_in_any_direction_in_km/s": 3.6, "lowest_sound_speed_in_any_direction_in_km/s": 1.45, "acoustic_impedance_of_a_polycrystal_in_MRayl": 18.8, "Debye_temperature_from_the_elastic_constants_in_K": 189, "least_lattice_thermal_conductivity_at_300_K_by_Cahill's_model_in_W/(m_K)": 0.38, "lattice_thermal_conductivity_at_300_K_by_Slack's_formula_in_W/(m_K)": null}, "structure": {"cell": {"a": 6.354, "c": 12.762}, "sites": [["Cu", "4a", 0, 0, 0], ["In", "4b", 0, 0, 0.5], ["Te", "8d", 0.2159, 0.25, 0.125]], "relaxed_in": "revPBE", "starting_structure": "a measured one from the Crystallography Open Database"}, "notes_on_the_results": {"notes": ["Sound, from the elastic constants by the DFT code's revPBE: in a polycrystal 3.37 km/s lengthwise and 1.83 in shear, from a bulk modulus of 38.3 GPa, a shear modulus of 18.8 GPa and a density of 5.59 g/cm³. Its acoustic impedance is 18.8 MRayl.", "The three waves' speeds in km/s are 3.12, 2.15 and 2.13 along a; 3.11, 2.13 and 2.13 along c. Over all directions they range from 1.45 to 3.60.", "Debye temperature: 189 K, from a mean speed of 2.02 km/s, which is over the single crystal's directions and weights the slowest waves most.", "Cahill's model gives 0.38 W/(m K) at 300 K for the conductivity that its lattice would have as a glass, which is roughly the least that it could have.", "In revPBE it is a metal, whose electrons carry and scatter heat, so Slack's estimate is left out."]}, "run_times": {"this_calculation": ["revPBE relaxation in a fixed cell for the elastic constants, 4 runs (8 atoms, 11×11×11 k-mesh): from 98 s to 5.9 min (both of those: 5 steps) on 16 vCPUs, summing to 14 min."]}}